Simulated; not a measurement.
{"formula": "NbAuBi", "space_group": "I4/mmm", "property": "electric field gradients and quadrupole couplings", "method": {"name": "r²SCAN", "program": "dft", "known_error": "These runs use's own PAW data, which differ from the ground state's."}, "notes": ["Spin–orbit coupling is left out, which can move the gradients at and beside Au and Bi. In our tests it moved some heavy elements' by next to nothing, and Bi's in Bi₂Se₃ by over half."], "caution": "Some of these results are doubtful; see the notes after them.", "structure": {"cell": {"a": 4.231, "c": 14.711}, "sites": [["Nb", "4c", 0, 0.5, 0], ["Au", "4e", 0, 0, 0.1321], ["Bi", "4e", 0, 0, 0.3426]], "relaxed_in": "r²SCAN", "starting_structure": "a calculated one from the Alexandria database"}, "values": {"sites": {"Nb": {"Vzz_1e21_V_per_m2": -6.81, "asymmetry": 0.36, "isotope": "93Nb", "quadrupole_coupling_size_MHz": 52.7, "highest_NQR_line_MHz": 8.69}, "Au": {"Vzz_1e21_V_per_m2": 3.61, "asymmetry": 0.0, "isotope": "197Au", "quadrupole_coupling_size_MHz": 47.8, "highest_NQR_line_MHz": 23.9}, "Bi": {"Vzz_1e21_V_per_m2": -26.0, "asymmetry": 0.0, "Vzz_axis": "along c (towards a neighbouring Au)", "isotope": "209Bi", "quadrupole_coupling_size_MHz": 266, "highest_NQR_line_MHz": 44.3}}}, "ground_state": {"method": "r²SCAN", "program": "dft", "energy_above_hull_meV_per_atom": 42, "magnetic_order": "none"}, "notes_on_the_results": {"notes": ["The gradients are for atoms at rest. Vzz is the tensor's principal value of largest size. A coupling is the size of eQVzz/h, for the isotope's tabulated quadrupole moment Q (Stone, IAEA, INDC(NDS)-0833, 2021, and for Bi arXiv:2503.19488).", "By Löwdin's projections in the DFT code, Bi's p orbital along the axis of Vzz holds 1.20 electrons, and the two across it 1.12 each on average. These counts move charge from anions to cations, so they compare only between sites with like neighbours, and to about 0.03 electron. In our tests an imbalance of under 0.2 electron followed the gradient poorly.", "The gradient at Au is less sure than the known error says. Those of linear gold(I) were 11 to 38% too small, and those of square-planar gold(III) up to 1.9 mm/s off, most of all where the measured one is near zero.", "At Nb and Au, a coarser mesh of k-points may change the gradient by up to a quarter, or by 0.04 × 10²¹ V/m² where it is small."]}, "run_times": {"this_property": ["r²SCAN single point with electric field gradients (6 atoms, 3,087 k-points): 62 s on 4 vCPUs (Intel Xeon).", "r²SCAN single point with electric field gradients on a coarser k-mesh as a check (6 atoms, 1,728 k-points): 93 s on 4 vCPUs (Intel Xeon).", "r²SCAN single point (6 atoms, 800 k-points): 16 s on 4 vCPUs (AMD EPYC).", "Together these used 11 vCPU-minutes."]}}